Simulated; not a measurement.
{"title": "On MgF₂(110), one Mg atom takes 2 CF₃COO in exchange for the surface's halide", "sort": "ligand exchange", "process": "A model of a step in thermal atomic layer etching. Materials and reagents are varied systematically, so this pair needn't be a known or workable etch.", "surface": "MgF₂(110). The reacting atom is one of the top Mg atoms, chosen for its low coordination. It starts with 5 F as neighbours, of which no F is terminal.", "notation": "Each energy is that of its equation's right side less the left, so it's negative where energy is released. What isn't in square brackets is a gas.", "series": [{"series": "On fluorides and fluorinated surfaces, a metal atom takes 2 CF₃COO in exchange for the surface's halide", "what_changes": "the surface", "here": "MgF₂(110)"}, {"series": "On MgF₂(110), one Mg atom takes 2 of an anionic ligand in exchange for the surface's halide", "what_changes": "the ligand", "here": "CF₃COO"}, {"series": "On MgF₂(110), one Mg atom takes one CF₃COO after another", "what_changes": "their number", "here": 2}, {"series": "On fluorides and fluorinated surfaces, a metal atom takes as many CF₃COO as its valence", "what_changes": "the surface", "here": "MgF₂(110)"}], "method": {"slab": "The slab was cut from the crystal, at r²SCAN+rVV10's lattice, as a stoichiometric and nonpolar one whose ending the learned potential PET-MAD chose. Both its sides were relaxed in r²SCAN+rVV10 before its lowest atoms were held. For this record DFT relaxed all but the 40 held atoms of the slab's 144 (Mg₄₈F₉₆), in a periodic cell of 13.02 by 13.78 Å at 62° (1.58 nm²) that is 30 Å high.", "dft": "Plane-wave PAW DFT in our DFT code, with a cutoff of 570 eV (around which the plane waves fade out), the Γ point alone, Gaussian smearing of 0.02 eV and a dipole correction. Each gas is one molecule in a box, at the same cutoff. Structures were converged on r²SCAN+rVV10's own forces, to 0.03 eV/Å unless a doubt says otherwise, by our optimiser, in which a learned potential only chooses the next point. Each energy is then a single point with a search for lower electronic states, magnetic ones included. The values in HSE06-D3(BJ), rev-vdW-DF2, RPBE and ωB97M-V are such single points on r²SCAN+rVV10's structures, and not those methods' own minima or saddles. RPBE has no dispersion term, so can put a state that dispersion binds, as it does a large adsorbed molecule, far too high.", "search": "Each changed surface was searched with the potential PET-MAD-S 1.6, learned from r²SCAN without spin, with D3(BJ) added, in 144 to 528 relaxations from random starts, short hot dynamics, ligands placed anew and hops of anions. Only forms in which every ligand is whole and bonded to the reacting atom, and no other metal atom has moved by over 1.6 Å, were counted. Those counts include a deeper search, from new starts and with more moves of anions, for the surface with 2 CF₃COO on its Mg atom and 2 F fewer and the surface without its Mg atom and 2 F. The vacancy was also searched without the limit on moves. Molecules' shapes and spins were searched with the learned potential OrbMol-v2. DFT relaxed the lowest one or few of each, and its own lowest is given. A lower form may exist.", "crystal": "The bulk crystal is MgF₂ in the space group P4_2/mnm, relaxed in r²SCAN+rVV10, with a 5×5×7 mesh of k-points."}, "known_errors": ["This sort missed our check against the temperatures at which chlorosilanes and TiCl₄ begin to etch fluoride powders, which tests only an order. Over 17 cases, the energy of an atom's whole removal from one flat face in r²SCAN+rVV10 put 28 of 38 like pairs (74%) in the measured order, where the mark was 75% and chance gives 50%. Those cases rest on seven slabs, and no other ligand or sort of surface was tested.", "A search with twice the effort and another seed led DFT to a form of one of the changed surfaces over 0.1 eV lower in 11 of 46 repeated cases (by up to 1.33 eV). Those repeats were made without any deeper search. On halides, slabs with 1.5 to 2.1 times the atoms changed 12 cases' energies by 0.076 eV on average (2.1% of their mean size), and by at most 0.22. VASP, on the same structures and where it found the same total moments, changed 26 cases' energies by 0.035 eV on average (1.3% of their mean size), and by at most 0.18. A finer k-mesh changed 24 cases' energies by 0.007 eV on average (0.2% of their mean size), and by at most 0.08.", "With two or more ligands on the atom, one search alone can miss a far lower form. ", "Molecules and crystals passed our check of the changes between like cases, against measured or tabulated enthalpies, which include the vibrations that these energies lack. r²SCAN+rVV10's mean errors, with their shares of the enthalpies' mean size, were 0.17 eV (5%) for 19 sublimations of halides, 0.10 eV (9%) for 13 gaseous dimers and adducts, 0.31 eV (33%) for 9 gas reactions that each exchange two to four F for Cl (half of it from InF₃ alone) and 0.33 eV (35%) for 4 reactions that form gaseous acetylacetonates. In the first two groups its values mostly lie above the enthalpies. On r²SCAN+rVV10's structures the four shares were 4, 8, 50 and 52% in HSE06-D3(BJ); 11, 10, 39 and 46% in rev-vdW-DF2; 43, 42, 41 and 53% in RPBE; 4, 5, 35 and 24% in ωB97M-V.", "Energies are electronic ones, extrapolated to no smearing, with no zero-point, thermal or entropy terms and no spin–orbit coupling. They hold for this slab and coverage, and the slab's size wasn't varied for this case.", "These are differences between minima. No barrier was calculated, nor any decomposition of the ligands, and each gas is the one written molecule, though some would condense or form larger ones."], "values": [{"quantity": "energy to take up the last ligand from its acid", "definition": "[the surface with 1 CF₃COO on its Mg atom and 1 F fewer] + CF₃COOH → [the surface with 2 CF₃COO on its Mg atom and 2 F fewer] + HF", "eV": {"r²SCAN+rVV10": 0.21, "HSE06-D3(BJ)": 0.2, "rev-vdW-DF2": 0.25, "RPBE": 0.59, "ωB97M-V": 0.15}, "agreement": "The 4 methods with dispersion agree on the sign, and span 0.10 eV, or 48% of r²SCAN+rVV10's value. RPBE, without dispersion, has the same sign as r²SCAN+rVV10."}, {"quantity": "energy for the atom to leave with its ligands", "definition": "[the surface with 2 CF₃COO on its Mg atom and 2 F fewer] → [the surface without its Mg atom and 2 F] + Mg(CF₃COO)₂", "eV": {"r²SCAN+rVV10": 5.51, "HSE06-D3(BJ)": 5.26, "rev-vdW-DF2": 4.75, "RPBE": 2.99, "ωB97M-V": 5.41}, "agreement": "The 4 methods with dispersion agree on the sign, and span 0.76 eV, or 14% of r²SCAN+rVV10's value. RPBE, without dispersion, has the same sign as r²SCAN+rVV10."}, {"quantity": "energy for the atom to leave as its plain halide", "definition": "[the starting surface] → [the surface without its Mg atom and 2 F] + MgF₂", "eV": {"r²SCAN+rVV10": 6.21, "HSE06-D3(BJ)": 5.95, "rev-vdW-DF2": 5.42, "RPBE": 4.37, "ωB97M-V": 5.95}, "agreement": "The 4 methods with dispersion agree on the sign, and span 0.79 eV, or 13% of r²SCAN+rVV10's value. RPBE, without dispersion, has the same sign as r²SCAN+rVV10."}, {"quantity": "energy of the whole removal from this site", "definition": "[the starting surface] + 2 CF₃COOH → [the surface without its Mg atom and 2 F] + Mg(CF₃COO)₂ + 2 HF", "eV": {"r²SCAN+rVV10": 5.26, "HSE06-D3(BJ)": 5.0, "rev-vdW-DF2": 4.64, "RPBE": 3.69, "ωB97M-V": 5.07}, "agreement": "The 4 methods with dispersion agree on the sign, and span 0.62 eV, or 12% of r²SCAN+rVV10's value. RPBE, without dispersion, has the same sign as r²SCAN+rVV10."}, {"quantity": "energy of the vacancy's healing", "definition": "[the surface without its Mg atom and 2 F] → [the surface without its Mg atom and 2 F, with its other metal atoms free to change sites]", "eV": {"HSE06-D3(BJ)": -0.99, "rev-vdW-DF2": -1.0, "RPBE": -0.99, "ωB97M-V": -1.03}}, {"quantity": "energy of the whole removal from the bulk crystal", "definition": "[one Mg atom's share of the bulk crystal] + 2 CF₃COOH → Mg(CF₃COO)₂ + 2 HF", "eV": {"r²SCAN+rVV10": 3.43, "HSE06-D3(BJ)": 3.28, "rev-vdW-DF2": 3.04, "RPBE": 2.36, "ωB97M-V": 3.29}, "agreement": "The 4 methods with dispersion agree on the sign, and span 0.39 eV, or 11% of r²SCAN+rVV10's value. RPBE, without dispersion, has the same sign as r²SCAN+rVV10."}], "notes": ["In the search for the surface with 2 CF₃COO on its Mg atom and 2 F fewer, the learned potential met a form 0.66 eV below its own lowest, in which a ligand was no longer bonded to the reacting atom, and which DFT didn't calculate. That form was passed over, so the state may be metastable.", "The energies of leaving and removal are to the vacancy at the atom's own site. Adding the energy of healing gives them once its neighbours have moved."], "states": {"about": "All of these are r²SCAN+rVV10's, unless a key names another method. An atom's number is its place in the cell, and a bonded neighbour is any atom within about 1.3 times the sum of the covalent radii. A slab's gap and edges are those of the whole thin slab at its k-points, surface states and underside included, so they aren't the material's own. Where a molecule has no bound empty level, its LUMO is a state of its box. The dipole is the whole cell's, and is positive where its positive end is on top. Numbers differ from state to state. Positions are those of the reacting atom, its ligands and their bonded neighbours, or of the atoms around a vacancy, with the vacuum along +z.", "each": [{"state": "the starting surface", "formula": "Mg₄₈F₉₆", "bonded_neighbours_Å": {"Mg47": "F111 1.91, F96 1.96, F128 1.96, F121 1.96, F118 1.96"}, "bonds_that_tie_it_to_the_surface_Å": {"Mg47": [1.91, 1.96, 1.96, 1.96, 1.96]}, "bader_charges_e": {"Mg47": 1.8}, "gap_eV": {"r²SCAN+rVV10": 6.8, "HSE06-D3(BJ)": 8.13}, "band_edges_from_the_vacuum_eV": {"r²SCAN+rVV10": {"highest_filled": -9.19, "lowest_empty": -2.39}, "HSE06-D3(BJ)": {"highest_filled": -10.33, "lowest_empty": -2.2}}, "dipole_e_Å": 0.01, "positions_Å": "Mg47 3.25 3.04 13.72; F96 2.03 4.55 13.90; F111 3.25 3.04 11.81; F118 4.48 1.52 13.90; F121 4.49 4.55 13.90; F128 2.03 1.52 13.91"}, {"state": "the surface with 1 CF₃COO on its Mg atom and 1 F fewer", "formula": "Mg₄₈C₂O₂F₉₈", "bonded_neighbours_Å": {"Mg47": "F128 1.99, F96 1.99, F111 2.00, F118 2.02, F121 2.03, O144 2.06"}, "bonds_that_tie_it_to_the_surface_Å": {"Mg47": [1.99, 1.99, 2.0, 2.02, 2.03]}, "ligands'_bonds_to_metal_atoms_Å": ["CF₃COO: O144–Mg47 2.06, O150–Mg34 2.09, O150–Mg36 2.10"], "rise_from_its_starting_place_Å": 0.14, "bader_charges_e": {"Mg47": 1.79, "O144": -1.28, "O150": -1.36, "sum over the ligands": -0.89}, "gap_eV": {"r²SCAN+rVV10": 5.98, "HSE06-D3(BJ)": 7.43}, "dipole_e_Å": -0.11}, {"state": "the surface with 2 CF₃COO on its Mg atom and 2 F fewer", "formula": "Mg₄₈C₄O₄F₁₀₀", "other_starts_relaxed_by_dft_lie_higher_by_eV": [0.0, 0.12, 0.12], "bonded_neighbours_Å": {"Mg47": "F127 2.06, F120 2.06, F118 2.06, F96 2.06, F111 2.54, O150 2.14, O143 2.14"}, "bonds_that_tie_it_to_the_surface_Å": {"Mg47": [2.06, 2.06, 2.06, 2.06, 2.54]}, "ligands'_bonds_to_metal_atoms_Å": ["CF₃COO: O143–Mg47 2.14, O149–Mg34 2.07, O149–Mg36 2.07", "CF₃COO: O150–Mg47 2.14, O156–Mg20 2.06, O156–Mg22 2.07"], "rise_from_its_starting_place_Å": 0.7, "bader_charges_e": {"Mg47": 1.8, "O143": -1.26, "O149": -1.38, "O150": -1.26, "O156": -1.38, "sum over the ligands": -1.78}, "gap_eV": {"r²SCAN+rVV10": 5.64, "HSE06-D3(BJ)": 6.99}, "band_edges_from_the_vacuum_eV": {"r²SCAN+rVV10": {"highest_filled": -8.38, "lowest_empty": -2.75}, "HSE06-D3(BJ)": {"highest_filled": -9.37, "lowest_empty": -2.38}}, "dipole_e_Å": -0.16, "positions_Å": "Mg20 0.01 1.48 13.82; Mg22 0.01 4.60 13.81; Mg34 6.50 1.48 13.82; Mg36 6.50 4.60 13.82; Mg47 3.25 3.04 14.42; F96 2.01 4.59 13.89; F111 3.25 3.04 11.89; F118 4.50 1.49 13.90; F120 4.50 4.59 13.90; F127 2.01 1.48 13.91; O143 4.54 3.04 16.14; C144 5.76 3.05 16.18; C145 6.47 3.06 17.55; F146 7.08 1.87 17.73; F147 7.41 4.01 17.57; F148 5.63 3.26 18.55; O149 6.56 3.04 15.18; O150 1.97 3.08 16.14; C151 0.75 3.08 16.17; C152 0.03 3.12 17.54; F153 -0.96 4.01 17.53; F154 -0.50 1.91 17.78; F155 0.86 3.41 18.54; O156 -0.04 3.04 15.17"}, {"state": "CF₃COOH", "formula": "C₂HO₂F₃", "bonded_neighbours_Å": {"H1": "O2 0.97"}, "bader_charges_e": {"H1": 0.61, "O8": -1.18}}, {"state": "HF", "formula": "HF", "bonded_neighbours_Å": {"H1": "F2 0.92"}, "bader_charges_e": {"H1": 0.72, "F2": -0.72}}, {"state": "the surface without its Mg atom and 2 F", "formula": "Mg₄₇F₉₄", "other_starts_relaxed_by_dft_lie_higher_by_eV": [0.09, 0.3], "bonded_neighbours_Å": {"F109": "Mg31 1.88, Mg29 1.89", "F94": "Mg47 1.87, Mg22 1.88", "F116": "Mg46 1.85, Mg34 1.88", "F125": "Mg20 1.86, Mg46 1.88", "Mg47": "F94 1.87, F131 1.89, F112 1.94, F97 2.03, F121 2.07", "Mg36": "F130 1.87, F131 1.88, F117 1.92, F119 2.04, F118 2.06", "Mg22": "F94 1.88, F127 1.89, F96 1.94, F126 1.98, F95 2.09", "Mg20": "F125 1.86, F133 1.90, F124 1.94, F126 1.99, F93 2.02"}, "gap_eV": {"r²SCAN+rVV10": 6.23, "HSE06-D3(BJ)": 7.53}, "dipole_e_Å": 0.28, "positions_Å": "Mg20 -0.02 1.34 13.72; Mg22 0.05 4.73 13.71; Mg36 6.48 4.38 13.76; Mg47 3.29 5.99 13.79; F94 1.91 4.73 13.98; F109 3.29 3.06 11.81; F116 4.62 1.34 13.96; F125 1.82 1.34 13.99"}, {"state": "Mg(CF₃COO)₂", "formula": "MgC₄O₄F₆", "bonded_neighbours_Å": {"Mg1": "O15 2.01, O8 2.01, O2 2.01, O9 2.02, C3 2.29, C10 2.29"}, "bader_charges_e": {"Mg1": 1.76, "O2": -1.29, "O8": -1.29, "O9": -1.29, "O15": -1.29}, "homo_lumo_gap_eV": {"r²SCAN+rVV10": 6.13, "HSE06-D3(BJ)": 7.59}, "positions_Å": "Mg1 9.72 9.62 8.80; O2 10.92 11.21 9.06; C3 11.16 11.11 7.82; C4 12.09 12.13 7.14; F5 11.35 12.99 6.43; F6 12.80 12.82 8.03; F7 12.93 11.51 6.31; O8 10.63 10.22 7.11; O9 7.80 9.23 9.30; C10 8.26 8.16 9.78; C11 7.31 7.14 10.44; F12 7.72 6.88 11.69; F13 6.06 7.60 10.49; F14 7.32 6.00 9.74; O15 9.49 7.86 9.74"}, {"state": "MgF₂", "formula": "MgF₂", "bonded_neighbours_Å": {"Mg1": "F3 1.74, F2 1.74"}, "bader_charges_e": {"Mg1": 1.78, "F3": -0.89}}, {"state": "the surface without its Mg atom and 2 F, with its other metal atoms free to change sites", "formula": "Mg₄₇F₉₄", "bonded_neighbours_Å": {"Mg22": "F95 1.91, F110 1.92, F120 1.97, F117 1.98, F127 1.99", "F110": "Mg22 1.92, Mg29 1.98, Mg31 1.99", "F117": "Mg46 1.95, Mg22 1.98, Mg34 2.05", "F95": "Mg22 1.91, Mg47 1.91", "F127": "Mg46 1.99, Mg22 1.99, Mg20 2.01", "F120": "Mg22 1.97, Mg47 1.97, Mg36 1.98", "Mg20": "F94 1.87, F133 1.90, F126 1.96, F93 2.01, F127 2.01", "Mg24": "F97 1.87, F128 1.90, F100 1.96, F99 2.01, F98 2.01"}, "gap_eV": {"r²SCAN+rVV10": 6.66, "HSE06-D3(BJ)": 7.96}, "dipole_e_Å": 0.46}]}, "run_times": ["r²SCAN+rVV10 relaxation in our DFT code, with the learned potential PET-MAD choosing the steps, 10 runs (141 to 156 atoms): 34 to 196 s each on 16 vCPUs (AMD EPYC, Intel Xeon).", "r²SCAN+rVV10 single point in our DFT code, with a search for lower electronic states, 10 runs (141 to 156 atoms): 56 to 312 s each on 16 vCPUs (AMD EPYC, Intel Xeon).", "search for low forms with the learned potential PET-MAD and D3(BJ), 7 runs (141 to 156 atoms): 1,232 to 4,840 s each on 16 vCPUs (AMD EPYC, Intel Xeon).", "search for low forms with the learned potential PET-MAD and D3(BJ) (144 atoms): 3,133 s on 32 vCPUs (AMD EPYC).", "rev-vdW-DF2 single point in our DFT code, with a search for lower electronic states, 5 runs (141 to 156 atoms): 37 to 224 s each on 16 vCPUs (AMD EPYC, Intel Xeon).", "RPBE single point in our DFT code, with a search for lower electronic states, 5 runs (141 to 156 atoms): 31 to 159 s each on 16 vCPUs (AMD EPYC, Intel Xeon).", "HSE06-D3(BJ) single point in our DFT code, with a search for lower electronic states, 2 runs (144 to 156 atoms): 17 s each on one H100.", "ωB97M-V single point in our DFT code, with a search for lower electronic states, 3 runs (141 to 144 atoms): 32 to 34 s each on one H200.", "HSE06-D3(BJ) single point in our DFT code, with a search for lower electronic states (150 atoms): 376 s on 16 vCPUs (AMD EPYC).", "ωB97M-V single point in our DFT code, with a search for lower electronic states (150 atoms): 1,853 s on 16 vCPUs (AMD EPYC).", "ωB97M-V single point in our DFT code, with a search for lower electronic states (156 atoms): 42 s on one H100.", "search for a molecule's low forms with the learned potential OrbMol-v2, 4 runs (2 to 15 atoms): 16 to 44 s each on 8 vCPUs (AMD EPYC).", "r²SCAN+rVV10 relaxation of a molecule in our DFT code, with the learned potential OrbMol-v2 choosing the steps, 4 runs (2 to 15 atoms): 12 to 35 s each on 16 vCPUs (AMD EPYC).", "r²SCAN+rVV10 single point of a molecule in our DFT code, with a search for lower electronic states, 3 runs (2 to 8 atoms): 31 to 38 s each on 8 vCPUs (AMD EPYC).", "rev-vdW-DF2 single point of a molecule in our DFT code, with a search for lower electronic states, 3 runs (2 to 8 atoms): 17 to 27 s each on 8 vCPUs (AMD EPYC).", "RPBE single point of a molecule in our DFT code, with a search for lower electronic states, 3 runs (2 to 8 atoms): 9 to 14 s each on 8 vCPUs (AMD EPYC).", "HSE06-D3(BJ) single point of a molecule in our DFT code, with a search for lower electronic states (8 atoms): 15 s on one H200.", "ωB97M-V single point of a molecule in our DFT code, with a search for lower electronic states (8 atoms): 19 s on one H200.", "HSE06-D3(BJ) single point of a molecule in our DFT code, with a search for lower electronic states, 2 runs (2 to 3 atoms): 19 to 21 s each on 8 vCPUs (AMD EPYC).", "ωB97M-V single point of a molecule in our DFT code, with a search for lower electronic states, 2 runs (2 to 3 atoms): 62 to 66 s each on 8 vCPUs (AMD EPYC).", "HSE06-D3(BJ) single point in our DFT code, with a search for lower electronic states, 2 runs (141 atoms): 14 to 17 s each on one H200.", "r²SCAN+rVV10 single point of a molecule in our DFT code, with a search for lower electronic states (15 atoms): 38 s on 16 vCPUs (AMD EPYC).", "rev-vdW-DF2 single point of a molecule in our DFT code, with a search for lower electronic states (15 atoms): 45 s on 16 vCPUs (Intel Xeon).", "RPBE single point of a molecule in our DFT code, with a search for lower electronic states (15 atoms): 38 s on 16 vCPUs (Intel Xeon).", "HSE06-D3(BJ) single point of a molecule in our DFT code, with a search for lower electronic states (15 atoms): 140 s on 16 vCPUs (Intel Xeon).", "ωB97M-V single point of a molecule in our DFT code, with a search for lower electronic states (15 atoms): 238 s on 16 vCPUs (Intel Xeon).", "r²SCAN+rVV10 single point of the bulk crystal in our DFT code, with a search for lower electronic states (6 atoms): 4 s on 16 vCPUs (AMD EPYC).", "rev-vdW-DF2 single point of the bulk crystal in our DFT code, with a search for lower electronic states (6 atoms): 4 s on 16 vCPUs (AMD EPYC).", "RPBE single point of the bulk crystal in our DFT code, with a search for lower electronic states (6 atoms): 3 s on 16 vCPUs (AMD EPYC).", "HSE06-D3(BJ) single point of the bulk crystal in our DFT code, with a search for lower electronic states (6 atoms): 53 s on 16 vCPUs (AMD EPYC).", "ωB97M-V single point of the bulk crystal in our DFT code, with a search for lower electronic states (6 atoms): 18 s on one H200."]}